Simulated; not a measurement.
{"property": "XPS core-level shifts at a defect", "host": "quartz-type GeO₂", "formula": "GeO2", "space_group": "P3_121", "defect": "N on a site of O next to an interstitial H", "symbol": "N_O–H_i(0)", "charge": 0, "series": ["Core-level shifts of N in quartz-type GeO₂", "Core-level shifts of the host's atoms around a guest on a site of O next to an interstitial H in quartz-type GeO₂"], "method": "Every value is calculated by DFT, and not measured, in the plane-wave PAW program VASP 6.6.1. The cell has 126 sites, on a lattice from r²SCAN in our DFT code, with one mean-value k-point, a cutoff of 410 eV, a finer grid for the density than usual and the PAW files Ge_d_GW, H, N and O. The start is the lowest state of this charge in an earlier search of many sites, shapes and spins, in r²SCAN and HSE06. Its relaxation is in the meta-GGA r²SCAN, as a closed shell. That state's bonds, charges and core levels are used to choose at most three atoms, within 5.5 Å of the defect. On that structure, r²SCAN, the screened hybrid HSE06 and the GGA PBEsol give each one's binding energy as the difference of two total energies (ΔSCF), without and with a whole core hole. Its electron leaves the cell, the valence electrons relax, and the atoms and the other core electrons are held. The hole has no spin, and there is no spin–orbit coupling. Such an energy holds a constant of the PAW file, so only its shift is given, from a reference in the same supercell. Our own code aligns each cell with the perfect one by its far atoms' core levels, and takes out the potential of a charged defect's images, as Kumagai and Oba's point charges (Phys. Rev. B 89, 195205) in the crystal's calculated static permittivity. Bader charges are from critic2, with the smooth valence density summed in the whole density's basins, so they can differ from all-electron ones. The warm-ups start from neutral atoms' density, which in a charged cell draws a harmless warning from VASP's mixer (BRMIX).", "definitions": "A positive shift is to a higher binding energy. It's that between two peaks of one sample, with one Fermi level, in the limit of few defects. A defect that moves the Fermi level also moves all the peaks together, which isn't counted. A charged defect's own potential is counted, with no screening by free carriers or by a nearby defect of the other sign. The initial-state part is from the Kohn–Sham core level in the ground state, and the screening part is the rest, which is negative where the electrons screen the hole better than at the reference. The final state is the one that an SCF with a closed shell reached, and there are no satellites, widths or intensities. Few atoms lie beside a dilute defect, so a shift doesn't show that its peak could be seen. A small v is a vacancy.", "lab_check": "This method missed its lab check, whose mark was a mean miss of 25%. On 36 shifts of a host's atom with one or two known bonds changed, r²SCAN's mean miss was 0.63 eV, or 56% of the measured shifts' mean size (59% in HSE06 and 52% in PBEsol). Of the 34 that were measured at 0.3 eV or more, it gave 33 the right sign and 1 almost no shift, but it gave the smaller shift of Si–H in silicon the wrong sign. All are lines of O, C, Si, Ge or As, so no metal's line was checked, and none was measured at a lone defect in a bulk crystal. They are of the same bond at a surface, at an interface or in a film, where its strain, screening and charge differ. Our shift was too large in 13 of the 14 where our defect was charged (mostly O–H), and too small in 15 of the 22 where it was neutral. On 6 shifts between two forms of a guest, mostly in heavily doped or implanted samples, r²SCAN's mean miss was 2.55 eV (89%), with every sign right. Most of that miss is from two shifts in SiO₂ between forms of opposite charge, which it made about 2.5 times too large.", "known_error": "In our tests in r²SCAN, a cell about twice as large moved 35 shifts at 16 charged defects by a mean 0.02 eV (1.5% of their mean size) and at most 0.08, and 12 shifts at 6 neutral ones by a mean 0.04 eV (6%) and at most 0.15, at a deep defect in silicon. A cutoff of 600 eV with harder PAW files for the light elements moved 20 shifts by a mean 0.01 eV (0.7%). Like atoms' core levels in the perfect cells differ by up to 0.04 eV, and mostly by under 0.01, so a shift of under 0.1 eV means little. Searching 61 defects again, with three times the random moves, found a lower state at 7 of their 183 stable charges (4%).", "notes": ["H has no core level."], "lines": [{"line": "N 1s", "atom": "N1", "which": "the defect's own N", "neighbours_in_r²SCAN": "1 H at 1.02 Å and 2 Ge at 1.81 Å", "Bader_charge_in_r²SCAN_e": -1.5, "against": "the line of N_O(-1) in the same crystal", "shift_eV": {"r²SCAN": 2.67, "HSE06": 2.73, "PBEsol": 2.52}, "agreement_between_methods": "The three methods agree on the sign. They span 0.21 eV, or 8% of their mean size.", "parts_in_r²SCAN_eV": {"initial_state": 2.13, "screening": 0.54}, "alignment_and_images_included_in_r²SCAN_eV": 0.57, "reference_sites_in_r²SCAN": [{"neighbours": "2 Ge at 1.75 Å", "Bader_charge_e": -1.51}]}, {"line": "Ge 2p", "atom": "Ge3", "which": "the Ge whose bonds the defect changes most, or one of several such, which is on or near a site of its own, 1.8 Å from the nearest part of the defect", "neighbours_in_r²SCAN": "3 O at 1.76 Å and 1 N at 1.81 Å", "Bader_charge_in_r²SCAN_e": 2.44, "against": "the line of Ge in the perfect crystal", "shift_eV": {"r²SCAN": -0.25, "HSE06": -0.27, "PBEsol": -0.23}, "agreement_between_methods": "The three methods agree on the sign. They span 0.04 eV, or 16% of their mean size.", "parts_in_r²SCAN_eV": {"initial_state": -0.15, "screening": -0.1}, "alignment_and_images_included_in_r²SCAN_eV": 0.02, "reference_sites_in_r²SCAN": [{"neighbours": "4 O at 1.75 to 1.76 Å", "Bader_charge_e": 2.52}]}, {"line": "O 1s", "atom": "O5", "which": "of the O at and around the defect, the one with the largest initial-state shift, which is on or near a site of its own, 2.2 Å from the nearest part of the defect", "neighbours_in_r²SCAN": "2 Ge at 1.76 to 1.77 Å", "Bader_charge_in_r²SCAN_e": -1.27, "against": "the line of O in the perfect crystal", "shift_eV": {"r²SCAN": 0.14, "HSE06": 0.14, "PBEsol": 0.14}, "agreement_between_methods": "The three methods agree on the sign. They span 0.00 eV, or 0% of their mean size.", "parts_in_r²SCAN_eV": {"initial_state": 0.18, "screening": -0.04}, "alignment_and_images_included_in_r²SCAN_eV": 0.02, "reference_sites_in_r²SCAN": [{"neighbours": "2 Ge at 1.75 to 1.76 Å", "Bader_charge_e": -1.26}]}], "structure_in_r²SCAN": {"shape": "One N lies on a 2-fold site of O, with 1 H at 1.02 Å and 2 Ge at 1.81 Å. One H lies between the sites, with 1 N at 1.02 Å, 1 O at 2.22 Å and 2 Ge at 2.32 to 2.35 Å. Those two atoms are 1.02 Å apart.", "largest_force_eV_per_Å": 0.03, "triplet_above_the_closed_shell_at_this_structure_and_k_point_eV": 4.26, "nearest_and_most_shifted_atoms": {"columns": "atom, x, y and z (Å from the defect's middle), Bader charge (e), and initial-state shift (eV; Ge 2p, N 1s and O 1s) from its own site in the perfect crystal, or for one of the defect's own atoms from its reference", "rows": ["N1 0.445 -0.241 -0.082 -1.50 +2.13", "H2 -0.444 0.241 0.083 +0.47 –", "Ge3 1.627 1.004 -0.640 +2.44 -0.15", "Ge4 0.734 -1.411 1.271 +2.43 -0.14", "O5 -2.266 1.358 0.673 -1.27 +0.18", "O6 0.640 2.370 -1.141 -1.27 -0.12", "O7 -2.349 0.564 -2.045 -1.26 +0.04", "O8 -0.064 -0.828 2.733 -1.27 -0.14", "O9 2.712 1.375 0.700 -1.26 -0.17", "O10 0.146 -2.995 0.773 -1.26 -0.09", "O11 -1.893 -2.033 -1.133 -1.26 +0.00", "O12 -0.055 2.678 1.737 -1.26 +0.04", "O13 2.415 -1.631 1.720 -1.26 -0.05", "O14 2.617 0.603 -2.039 -1.26 -0.08", "O15 -0.081 -0.736 -3.068 -1.26 -0.03", "Ge16 -3.353 0.978 -0.666 +2.52 +0.10", "Ge17 -1.710 2.931 1.229 +2.52 +0.10"]}, "references": {"N_O(-1)": "One N lies on a 2-fold site of O, with 2 Ge at 1.75 Å."}, "primitive_cell_Å": ["4.9873 0.0000 0.0000", "-2.4936 4.3191 0.0000", "0.0000 0.0000 5.6746"], "supercell_matrix": [[0, 1, -2], [2, -1, 0], [-3, -2, 0]], "nearest_image_Å": 12.4}, "run_times": ["r²SCAN relaxation in VASP, with core levels and a triplet's single point, 2 runs (126 to 127 atoms): 1,500 to 1,826 s each on 16 vCPUs (AMD EPYC).", "r²SCAN relaxation of the perfect cell in VASP, with core levels (126 atoms): 855 s on 16 vCPUs (AMD EPYC).", "r²SCAN single point in VASP, and its Bader charges in critic2, 3 runs (126 to 127 atoms): 333 to 512 s each on 16 vCPUs (AMD EPYC).", "r²SCAN single points without a core hole and with each, in VASP, from a semilocal warm-up, 4 runs (126 to 127 atoms): 521 to 1,070 s each on 16 vCPUs (AMD EPYC, Intel Xeon).", "HSE06 single point without a core hole, in VASP, from a semilocal warm-up, 3 runs (126 to 127 atoms): 1,327 to 1,732 s each on 16 vCPUs (AMD EPYC, Intel Xeon).", "HSE06 single point with a core hole, in VASP, from a semilocal warm-up, 6 runs (126 to 127 atoms): 1,199 to 1,705 s each on 16 vCPUs (AMD EPYC, Intel Xeon).", "PBEsol single points without a core hole and with each, in VASP, from a semilocal warm-up, 4 runs (126 to 127 atoms): 282 to 2,086 s each on 16 vCPUs (AMD EPYC).", "PBEsol single point without a core hole, in VASP, from a semilocal warm-up (126 atoms): 123 s on 16 vCPUs (AMD EPYC)."]}